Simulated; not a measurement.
{"formula": "C4H6CuN3", "space_group": "I-42d", "property": "electric field gradients and quadrupole couplings", "method": {"name": "r²SCAN+rVV10", "program": "dft", "known_error": "In our tests on 74 crystals, 83 quadrupole couplings of various elements lay typically 10% from the measured ones, and within 25% four times in five, though small ones can be far off."}, "notes": ["The gradients are for atoms at rest. Vzz is the tensor's principal value of largest size. A coupling is the size of eQVzz/h, for the isotope's tabulated quadrupole moment Q (Stone, IAEA, INDC(NDS)-0833, 2021). A site's number counts its element's sites in the structure's order.", "Our tests had no ²H, and no ¹⁴N in a molecule. Where water or a CH₃, NH₃ or NH₄ group turns, a measured coupling is an average, and can be far smaller.", "The remaining notes are on the crystal's structure and ground state.", "The gap in r²SCAN+rVV10 is typically 20 to 30% too narrow, by our tests."], "caution": "The crystal's structure or ground state is in some doubt; see the notes after the results.", "values": {"sites": {"Cu": {"Vzz_1e21_V_per_m2": 16.5, "asymmetry": 0.19, "Vzz_axis": "at 89° to its shortest bond (to N)", "isotope": "63Cu", "quadrupole_coupling_size_MHz": 87.9, "highest_NQR_line_MHz": 44.2}, "C1": {"Vzz_1e21_V_per_m2": 0.86, "asymmetry": 0.41}, "C2": {"Vzz_1e21_V_per_m2": -1.5, "asymmetry": 0.65}, "N1": {"Vzz_1e21_V_per_m2": -4.75, "asymmetry": 0.66, "isotope": "14N", "quadrupole_coupling_size_MHz": 2.35, "highest_NQR_line_MHz": 2.15}, "N2": {"Vzz_1e21_V_per_m2": 6.61, "asymmetry": 0.49, "isotope": "14N", "quadrupole_coupling_size_MHz": 3.27, "highest_NQR_line_MHz": 2.85}, "H1": {"Vzz_1e21_V_per_m2": 2.83, "asymmetry": 0.03, "isotope": "2H", "quadrupole_coupling_size_MHz": 0.196, "highest_NQR_line_MHz": 0.148}, "H2": {"Vzz_1e21_V_per_m2": 2.78, "asymmetry": 0.05, "isotope": "2H", "quadrupole_coupling_size_MHz": 0.192, "highest_NQR_line_MHz": 0.146}, "H3": {"Vzz_1e21_V_per_m2": 2.82, "asymmetry": 0.04, "isotope": "2H", "quadrupole_coupling_size_MHz": 0.195, "highest_NQR_line_MHz": 0.148}}}, "structure": {"cell": {"a": 13.656, "c": 5.236}, "sites": [["Cu", "8d", 0.178, 0.25, 0.125], ["C", "16e", 0.0032, 0.6396, 0.5004], ["C", "16e", 0.0353, 0.7033, 0.2876], ["N", "8d", 0.0258, 0.25, 0.125], ["N", "16e", 0.1288, 0.7201, 0.231], ["H", "16e", 0.0249, 0.0699, 0.8209], ["H", "16e", 0.0566, 0.1733, 0.6428], ["H", "16e", 0.0642, 0.6253, 0.629]], "relaxed_in": "r²SCAN+rVV10", "starting_structure": "a measured one from the Crystallography Open Database"}, "ground_state": {"method": "r²SCAN+rVV10", "program": "dft", "energy_above_hull_meV_per_atom": 149, "magnetic_order": "none"}, "notes_on_the_results": {"notes": ["By Löwdin's projections, Cu's d orbitals hold 9.73 electrons, and dxy + dx²−y² − (dxz + dyz)/2 − dz² is −0.05, with z along the axis of Vzz. These counts move charge from anions to cations, so they compare only between sites with like neighbours, and to about 0.03 electron. A positive imbalance makes Vzz more positive, but uneven p orbitals, which aren't counted, often outweigh it.", "The remaining notes are on the crystal's structure and ground state.", "Its volume ends 6% smaller than in the measured structure from which it began."]}, "run_times": {"this_property": ["r²SCAN+rVV10 single point with electric field gradients (56 atoms, 81 k-points): 28 s on 16 vCPUs (AMD EPYC).", "r²SCAN+rVV10 single point (56 atoms, 81 k-points): 36 s on 16 vCPUs (AMD EPYC).", "Together these used 17 vCPU-minutes."]}}